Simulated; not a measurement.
{"formula": "SnP3O9", "space_group": "P312", "property": "Seebeck coefficient against doping and temperature", "of": {"carriers": "holes"}, "method": {"name": "Boltzmann equation at a constant relaxation time, on r²SCAN's bands with spin–orbit coupling", "program": "The DFT code and BoltzTraP2 26.3.1", "known_error": "In our only tests with gaps over 1 eV in r²SCAN, on three oxides and TiCoSb, whose gaps reach 2.2 eV, it fell short of all 14 measured coefficients, typically by a third. Our checks add no k-points between the lines that a note describes, so a value can occasionally be off by several times what they show, above all where many bands cross near an edge, as in a supercell."}, "notes": ["Each mass is that of one parabolic band with as many holes and the same conductivity or Seebeck coefficient.", "The values without an axis are for grains of all orientations side by side.", "While one sign of carrier conducts, the coefficient depends on how the relaxation time changes with energy, and not on its length. The second set of values has scattering in proportion to the density of states, which in doped crystals missed measurements by more, nearly always falling short, and sometimes had the wrong sign.", "The highest power factor is sought among the dopings of 10¹⁷ to 10²¹ per cm³ that give the coefficient the carriers' own sign, and leave the Fermi level within 0.5 eV of the gap.", "Doping only moves the Fermi level in the static crystal's bands, which is crude at 10²¹ per cm³. Phonon drag and polarons are left out, and whether the crystal can be so doped or so heated isn't calculated.", "The remaining notes are on the crystal's structure and ground state.", "The gap in r²SCAN is typically 20 to 30% too narrow, by our tests."], "caution": "Some of these results are doubtful; see the notes after them.", "structure": {"cell": {"a": 6.854, "c": 10.44}, "sites": [["Sn", "1a", 0, 0, 0], ["Sn", "1b", 0, 0, 0.5], ["P", "6l", 0.1238, 0.3957, 0.2786], ["O", "6l", 0.0542, 0.3056, 0.1485], ["O", "6l", 0.102, 0.4881, 0.6963], ["O", "6l", 0.2443, 0.0014, 0.39]], "relaxed_in": "r²SCAN", "starting_structure": "a calculated one from the Materials Project"}, "values": {"net_doping_per_cm3": [1e+18, 1e+19, 1e+20, 1e+21], "seebeck_coefficient_microvolt_per_K": {"300 K": [732, 534, 334, 117], "600 K": [731, 533, 333, 116], "900 K": [731, 532, 332, 115]}, "seebeck_coefficient_with_scattering_by_density_of_states_microvolt_per_K": {"300 K": [752, 553, 354, 139], "600 K": [743, 545, 345, 129], "900 K": [739, 541, 341, 124]}, "seebeck_coefficient_by_axis_microvolt_per_K": {"a": {"300 K": [746, 547, 347, 133], "600 K": [740, 541, 341, 125], "900 K": [736, 538, 338, 121]}, "c": {"300 K": [731, 532, 332, 115], "600 K": [730, 532, 332, 114], "900 K": [730, 531, 331, 114]}}, "conductivity_over_relaxation_time_1e18_per_ohm_m_s": {"300 K": [0.00048, 0.0048, 0.047, 0.39], "600 K": [0.00025, 0.0025, 0.025, 0.2], "900 K": [0.00017, 0.0017, 0.017, 0.14]}, "conductivity_over_relaxation_time_by_axis_1e18_per_ohm_m_s": {"a": {"300 K": [7.9e-05, 0.00079, 0.0078, 0.067], "600 K": [4.5e-05, 0.00045, 0.0044, 0.037], "900 K": [3.2e-05, 0.00032, 0.0031, 0.026]}, "c": {"300 K": [0.0013, 0.013, 0.13, 1.0], "600 K": [0.00067, 0.0067, 0.065, 0.53], "900 K": [0.00045, 0.0045, 0.044, 0.36]}}, "fermi_level_below_the_valence_band_top_eV": {"300 K": [-0.21, -0.15, -0.09, -0.02], "600 K": [-0.42, -0.3, -0.18, -0.05], "900 K": [-0.64, -0.46, -0.28, -0.09]}, "conductivity_mass_in_electron_masses": {"300 K": [59, 59, 60, 73], "600 K": [110, 110, 110, 140], "900 K": [160, 170, 170, 210]}, "seebeck_mass_in_electron_masses": {"300 K": [6.4, 6.3, 6.2, 4.4], "600 K": [3.2, 3.1, 3.1, 2.2], "900 K": [2.1, 2.1, 2.0, 1.4]}, "highest_power_factor_over_relaxation_time_1e10_W_per_m_K2_s": {"300 K": 0.77, "600 K": 0.4, "900 K": 0.27}, "doping_at_that_power_factor_per_cm3": {"300 K": 4e+20, "600 K": 4e+20, "900 K": 4e+20}, "seebeck_coefficient_at_that_power_factor_microvolt_per_K": {"300 K": 209, "600 K": 208, "900 K": 207}, "gap_of_these_bands_eV": 3.8}, "ground_state": {"method": "r²SCAN", "program": "dft", "energy_above_hull_meV_per_atom": 34, "magnetic_order": "none"}, "notes_on_the_results": {"notes": ["The holes are so heavy that they may hop rather than move in bands, which the calculation assumes.", "The bands have a gap of 3.80 eV, against a gap of 3.81 eV without spin–orbit coupling.", "Within 0.3 eV of their top, the valence bands have maxima at L (one valley). Valleys with a barrier of under 15 meV between them count as one. Where two bands cross, the interpolation can make the crossing look like a valley.", "The sums count the calculated bands' states within 1.2 eV of the band edges, with BoltzTraP2's limit on the Fermi function's argument (fd._FD_XMAX) set to 60. For the second set, our script finds the mean squared velocity at each energy in bins of 0.005 meV, on up to eight randomly shifted k-meshes.", "BoltzTraP2 interpolated the bands from 93 k-points that symmetry leaves distinct, and misses further points near the edges by about 1 meV. The crystal's lattice planes lie up to 10.4 Å apart, so each k-point near a band edge was put on a line of 16 across the zone, at right angles to those planes. As a check, the sums were repeated with lines of half as many, and with a Fourier series that is smoother from one line to the next, each time with other random shifts. That changes the given tables of Seebeck coefficients and conductivities by 1% or less, with a coefficient's size taken as at least 86 μV/K and at most 500.", "The remaining notes are on the crystal's structure and ground state.", "Learned potentials relaxed some other structures of this formula and put them higher, and DFT didn't calculate them, so one may still be lower."]}, "run_times": {"this_property": ["r²SCAN+SOC single point with band energies, 2 runs (26 atoms, 24 k-points): 39 s (bands at 24 k-points) and 59 s (bands at 42 k-points) on 16 vCPUs (AMD EPYC).", "r²SCAN+SOC single point with band energies (26 atoms, 24 k-points, bands at 69 k-points): 5.7 min on 16 vCPUs (Intel Xeon).", "BoltzTraP2, band interpolation and Boltzmann transport, 3 runs (26 atoms, 4 bands): from 7 s to 8 s (both of those: 93 irreducible k-points) on 4 vCPUs (AMD EPYC), summing to 22 s.", "BoltzTraP2, band interpolation and search for valleys (26 atoms, 4 bands, 30 irreducible k-points): 2 s on 4 vCPUs (AMD EPYC).", "Together these used 2.0 vCPU-hours."]}}